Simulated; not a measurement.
{"formula": "YAu4Zn2Al", "space_group": "R-3m", "property": "relaxed structure and formation energy", "method": {"name": "r²SCAN", "program": "our DFT code", "known_error": "On alloys and other crystals with few anions or none in our tests, it missed measured formation enthalpies by 0.05 eV per atom and volumes by 1.5% on average. Its competing phases and elements may have used any of our builds. Put on one zero, their energies agreed within 0.13 meV per atom in nine of ten, but about one magnetic run in fifty ended in another state."}, "notes": ["A learned potential took the relaxation's first steps, and DFT finished it. No distortion of lower symmetry was looked for, except any that an order of spins or orbitals brings, so the crystal may be unstable against one.", "The values with spin–orbit coupling rest on a further run, with no atom moved. All the others leave it out. In our tests on six compounds, our DFT code and VASP differed by 0.01 eV per atom on average in the coupling's effect on the formation energy.", "The hull is built from a list of measured and predicted phases of these elements, in the same method. Most of those were relaxed by a learned potential and then loosely by DFT, which in a few left the potential's cell as it was.", "In our tests the cohesive energies of 22 transition metals missed by 0.4 eV per atom on average, and a compound carries its elements' errors in proportion.", "The states at the Fermi level are averaged over about 0.1 eV.", "A label such as Au1 counts that element's sites, in the structure's order.", "The formation energy is relative to hcp Y (ferromagnetic in r²SCAN, unlike the real metal; the moments lower that metal by about 40 meV per Y atom), fcc Au, hcp Zn and fcc Al.", "Our list of phases has no other structure of this formula, so none was compared."], "structure": {"cell": {"a": 4.406, "c": 25.796}, "sites": [["Y", "3a", 0, 0, 0], ["Au", "6c", 0, 0, 0.1332], ["Au", "6c", 0, 0, 0.3967], ["Zn", "6c", 0, 0, 0.2468], ["Al", "3b", 0, 0, 0.5]], "relaxed_in": "r²SCAN", "before_relaxation": {"source": "a calculated one from the Alexandria database", "space_group": "R-3m", "cell": {"a": 4.518, "c": 25.064}, "sites": [["Y", "3a", 0, 0, 0], ["Au", "6c", 0, 0, 0.1329], ["Au", "6c", 0, 0, 0.3945], ["Zn", "6c", 0, 0, 0.2507], ["Al", "3b", 0, 0, 0.5]]}}, "values": {"formation_energy_eV_per_atom": -0.501, "energy_above_hull_meV_per_atom": 55, "cohesive_energy_eV_per_atom": 3.54, "band_gap_eV": 0.0, "states_at_fermi_level_per_eV_per_atom": 0.31, "unenhanced_sommerfeld_coefficient_mJ_per_K2_per_mol_of_atoms": 0.74, "density_g_per_cm3": 11.88, "volume_Å3_per_atom": 18.07, "magnetic_order": "none", "formation_energy_with_spin_orbit_eV_per_atom": -0.517, "band_gap_with_spin_orbit_eV": 0.0, "states_at_fermi_level_with_spin_orbit_per_eV_per_atom": 0.32, "dimensions_of_bonding": 3, "is_polar": false, "nearest_neighbours_Å": {"Au–Zn": 2.61, "Au–Al": 2.67, "Y–Au": 3.02}, "neighbours": {"Y": "8 Au (6 at 3.02 and 2 at 3.44 Å) and 6 Zn at 3.38 Å", "Au1": "3 Al at 2.69 Å, 4 Zn (3 at 2.81 and 1 at 2.93 Å), 6 Au (3 at 3.07 and 3 at 3.12 Å) and 1 Y at 3.44 Å", "Au2": "3 Zn at 2.61 Å, 1 Al at 2.67 Å, 3 Y at 3.02 Å and 3 Au at 3.12 Å", "Zn": "7 Au (3 at 2.61, 3 at 2.81 and 1 at 2.93 Å), 3 Al at 3.28 Å and 3 Y at 3.38 Å", "Al": "8 Au (2 at 2.67 and 6 at 2.69 Å) [cube]"}, "lowest_mixture_of_other_formulas": [{"formula": "YAu6Zn6", "space_group": "P6/mmm", "share_of_atoms": 0.542, "formation_energy_eV_per_atom": -0.409, "structure_is_from": "Alexandria"}, {"formula": "Y2Au6Al3", "space_group": "R-3c", "share_of_atoms": 0.458, "formation_energy_eV_per_atom": -0.73, "structure_is_by_analogy": true}], "energy_above_that_mixture_meV_per_atom": 55}, "notes_on_the_results": {"notes": ["No lower state came from starting with parallel spins."]}, "run_times": {"relaxation_and_ground_state": ["The learned potential PET-MAD, first guess at the structure, which DFT may not use (8 atoms): 11 s on 4 vCPUs (AMD EPYC).", "Our DFT code, r²SCAN single point, 5 runs (8 atoms): from 8 s (256 k-points, light settings) to 12 s (722 k-points) on 4 vCPUs (AMD EPYC), summing to 50 s.", "Our DFT code, r²SCAN relaxation (8 atoms, 338 k-points, 7 steps): 12 s on 16 vCPUs (AMD EPYC).", "Our DFT code, r²SCAN single point with band energies (8 atoms, 392 k-points, bands at 156 k-points): 8 s on 16 vCPUs (AMD EPYC).", "Our DFT code, r²SCAN single point with density of states (8 atoms, 196 k-points, 1,568-point k-mesh for the density of states): 14 s on 4 vCPUs (AMD EPYC).", "Our DFT code, r²SCAN+SOC single point with density of states (8 atoms, 196 k-points, 1,568-point k-mesh for the density of states): 25 s on 16 vCPUs (AMD EPYC).", "Together these used 17 vCPU-minutes."]}}